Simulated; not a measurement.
{"material": "amorphous SiO₂/largely crystalline HfO₂ with an oxide layer of Sm, at 10.9×10¹⁴ cations/cm²", "family": "thinner and thicker dipole layers between amorphous silica and largely crystalline hafnia", "design": {"dopant": "Sm", "codopant": null, "share": 50, "cations": 12}, "added_cations_1e14_per_cm2": {"Sm": 10.88}, "method": "Learned potentials made this structure. NEP89 quenched the two films, and PET-MAD relaxed them, and then, with every mass set to 25 u, melted the middle of the stack at 5000 K, held it at 3200 K for 4.5 ps, cooled it to 1400 K in 9 ps and then to 100 K, and relaxed it. r²SCAN in our DFT code at 500 eV (PAW, Γ point, dipole correction) then relaxed it for up to 12 steps, towards 0.12 eV/Å. Atoms tagged 0 stayed where the potentials put them, and those tagged 2 moved as one body. The undoped stacks' and crystalline oxides' values were calculated beforehand in our DFT code, with the same PAW files. A threshold shift is the vacuum step of a blank, which is the same stack with a layer of HfO₂, less this stack's. The learned potential is poor for open 4f shells, so it melted Y in place of Sm, and only the DFT relaxation tells the two apart. There Sm is trivalent, with its 4f electrons held in the core, so their levels are left out of the gap. The blank's layer has as many cations as this one. What HSE06 adds to the blank is taken from a blank with eight. No cell was tested for whether bonds still join the silica to the hafnia.", "check_against_measurements": "At this dose the method failed its check. With La, Al and Y, mean shifts from the blank were 0.37 V off, where predicting no shift gives 0.29, though the three came out in the measured order. From the stack with no layer, which wasn't the check's zero, they were 0.20 V off. The measured values were interpolated or scaled from other doses, and the other elements and quantities are unchecked at this one. No measured shift was compared for Sm.", "limits": "There is no silicon channel, gate metal or fixed charge, and the layer was put at the interface by hand. The potentials have no explicit long-range electrostatics. PET-MAD's energies favour large dipoles more than r²SCAN's do, so it probably exaggerates differences between layers. The slab's free faces can set its gap. The melt's height is fixed by an assumed volume for each oxide, which the added thickness mostly repeats.", "note": "This is one small glass. Its step scatters from glass to glass by 0.6 to 1.2 V, depending on the layer, so only the mean of many is a prediction. A state's shares are as our DFT code divides it among the atoms, and another division would give other shares.", "caution": "Some of these results are doubtful; see the notes after them.", "zero_of_the_shifts": "The blank only adds HfO₂ to HfO₂, which should shift nothing, yet its vacuum step lies 0.41 ± 0.05 V from that of the stack with no layer, for an unknown cause. So the zero of these shifts is unsure by about that much, and those from the blank were mostly more negative than the measured ones.", "threshold_shift_of_all_cells_V": {"mean": -0.687, "standard_error": 0.083, "cells": 125, "mean_from_the_stack_with_no_layer": -0.275}, "r2SCAN": {"vacuum_step_hafnia_less_silica_eV": -0.404, "slab_gap_eV": 3.656, "highest_filled_state_shares": {"O": 0.94, "Si": 0.0, "Hf": 0.01, "Sm": 0.05}, "lowest_empty_state_shares": {"O": 0.69, "Si": 0.28, "Hf": 0.0, "Sm": 0.03}, "threshold_shift_V": -1.588, "largest_force_left_eV_per_angstrom": 0.109, "dopants": {"Sm": {"effective_coordination_number": 5.48, "oxygen_bond_angstrom": 2.328, "share_of_its_oxygens_on_Si": 0.41, "share_of_its_oxygens_on_Hf": 0.41}}, "Si_O_Si_bridges": 42, "oxygens_on_one_Si": 12, "O_O_bonds": 0}, "structure_from_the_learned_potentials": {"cell_angstrom": [10.5, 10.5, 31.0], "elements": "O O Si O Si Si Si O O O O Si O O O O O O O Si O Si O Si O Si Si O O Si O Si O O O O O Si O O Si O Si Si O O Si O O O O Si Si O O O Si O Si O O O O O O O O Si O Si Si O Hf O O Hf O Hf O O Hf O Hf O O O O O Hf Hf O O Hf O O O O Hf O O Hf O O O O O O O Hf Hf O O O O Hf O Hf O Hf Hf O O Hf Hf Hf O O Hf O O Hf O Hf O O O O Hf O Hf O O O O O O Sm O Sm O O O O O O Sm Sm O O Sm Sm O O Sm O Sm O O Sm O Sm Sm O Sm", "tags": "011100011011011010010101011011011011110001000101111110110001100010011101221111111222212112211211212112111122122121222221122211212222211122112121111111111111111111111111111111", "positions_angstrom": [[1.367, 3.552, 9.06], [0.87, 5.28, 11.413], [6.997, 4.717, 9.615], [4.308, 6.093, 12.436], [2.68, 0.043, 7.265], [1.785, 3.06, 7.564], [7.221, 2.867, 5.949], [4.068, 8.726, 13.186], [8.958, 0.424, 10.48], [1.906, 1.447, 7.497], [7.022, 9.423, 11.654], [3.583, 7.557, 12.202], [5.672, 4.278, 8.652], [0.95, 0.515, 11.139], [8.444, 8.773, 13.817], [3.459, 10.0, 8.611], [2.068, 1.111, 13.468], [0.466, 3.497, 6.639], [2.461, 7.602, 8.591], [1.685, 5.478, 15.845], [6.526, 1.433, 5.548], [10.0, 8.49, 13.382], [8.234, 2.994, 7.301], [7.32, 10.481, 10.455], [9.153, 5.465, 6.571], [7.458, 9.9, 13.178], [4.94, 1.757, 11.602], [6.089, 9.77, 6.782], [6.203, 1.194, 10.666], [4.64, 10.064, 13.856], [8.081, 5.749, 8.89], [10.358, 9.969, 10.655], [1.264, 2.9, 11.606], [5.876, 3.805, 6.162], [2.515, 4.283, 16.613], [10.07, 8.873, 11.794], [6.014, 5.502, 10.695], [1.73, 4.106, 10.593], [10.291, 7.312, 7.884], [7.688, 7.738, 7.36], [4.943, 3.433, 7.473], [3.416, 1.535, 11.051], [8.811, 6.591, 7.692], [9.366, 3.856, 6.419], [3.839, 0.305, 6.118], [3.803, 8.191, 10.726], [5.399, 0.698, 6.514], [3.289, 4.576, 10.585], [0.19, 5.711, 16.408], [8.124, 0.843, 12.967], [2.022, 7.307, 12.52], [1.042, 6.066, 12.875], [8.884, 2.414, 15.342], [5.242, 8.067, 8.572], [7.866, 3.639, 10.457], [1.527, 5.195, 14.159], [3.756, 8.474, 9.143], [8.5, 3.417, 5.03], [6.584, 8.789, 7.949], [5.126, 3.361, 11.926], [10.137, 6.808, 13.39], [1.533, 9.385, 6.969], [3.312, 3.668, 7.262], [7.314, 9.8, 8.998], [3.9, 10.414, 15.243], [0.505, 9.265, 9.362], [5.182, 1.82, 7.704], [2.009, 1.446, 11.935], [7.64, 1.423, 15.625], [4.698, 4.871, 11.394], [1.046, 8.33, 8.148], [4.903, 0.9, 12.962], [8.514, 9.622, 24.436], [5.016, 0.558, 25.963], [0.139, 1.462, 20.037], [1.628, 0.216, 20.722], [8.46, 8.956, 22.127], [4.978, 5.402, 20.627], [0.074, 9.417, 20.34], [5.96, 8.798, 19.986], [10.378, 2.764, 21.793], [10.262, 5.49, 24.155], [1.51, 4.371, 24.44], [3.264, 0.234, 24.152], [3.263, 5.482, 24.145], [9.909, 6.623, 20.692], [10.264, 0.24, 24.144], [7.126, 3.588, 20.122], [1.547, 5.497, 20.543], [6.764, 6.958, 25.537], [1.512, 0.556, 25.964], [3.412, 6.626, 20.281], [4.99, 0.136, 20.253], [1.51, 2.998, 25.914], [3.102, 4.068, 20.243], [1.493, 4.158, 22.294], [5.009, 3.0, 25.918], [8.537, 5.15, 20.414], [3.262, 2.956, 23.958], [3.127, 9.33, 20.152], [6.976, 2.41, 21.763], [8.511, 5.81, 25.97], [1.599, 9.415, 22.346], [1.558, 1.601, 22.201], [1.572, 6.918, 21.996], [8.875, 1.102, 18.197], [10.263, 8.213, 23.957], [6.763, 8.211, 23.954], [6.544, 8.118, 21.774], [10.264, 6.96, 25.542], [5.014, 5.809, 25.959], [4.962, 6.88, 22.191], [10.264, 2.964, 23.956], [8.602, 4.076, 22.263], [3.264, 6.955, 25.533], [3.264, 8.208, 23.949], [10.265, 1.706, 25.538], [6.765, 0.239, 24.146], [6.764, 1.704, 25.542], [3.306, 2.768, 21.84], [8.793, 1.475, 21.849], [8.515, 0.557, 25.964], [1.513, 9.622, 24.436], [3.264, 1.705, 25.542], [10.378, 8.161, 21.87], [4.955, 9.446, 22.275], [8.513, 8.252, 25.91], [3.324, 8.029, 21.821], [5.013, 8.25, 25.907], [8.516, 2.998, 25.912], [5.013, 4.367, 24.439], [6.764, 5.486, 24.148], [8.514, 4.374, 24.442], [6.94, 0.769, 20.406], [10.404, 4.056, 20.101], [5.13, 4.864, 18.675], [1.516, 8.25, 25.908], [5.015, 9.621, 24.436], [4.965, 4.134, 22.212], [8.838, 0.15, 19.924], [1.516, 5.809, 25.966], [6.802, 9.615, 16.968], [6.758, 2.96, 23.961], [6.918, 6.342, 20.763], [8.38, 5.641, 18.495], [3.163, 1.455, 20.215], [8.736, 5.719, 15.481], [10.186, 1.469, 15.719], [5.672, 0.774, 16.385], [8.685, 7.642, 16.466], [1.413, 6.421, 18.79], [0.386, 9.276, 14.42], [2.678, 6.747, 16.045], [5.063, 1.634, 21.804], [8.949, 3.337, 13.983], [6.82, 7.748, 17.984], [4.539, 5.517, 16.559], [8.89, 3.562, 16.553], [6.707, 5.513, 16.255], [10.095, 7.383, 18.134], [0.025, 2.498, 17.942], [1.87, 1.585, 17.427], [5.212, 2.98, 16.794], [8.838, 9.954, 16.54], [8.607, 8.963, 18.832], [6.966, 3.859, 17.779], [4.753, 7.424, 17.54], [0.948, 9.075, 17.3], [3.542, 2.72, 18.218], [6.21, 9.776, 14.223], [8.966, 2.53, 11.938], [1.607, 0.245, 15.528], [4.823, 0.81, 18.403], [2.783, 8.003, 18.089]]}, "structure_after_r2SCAN": {"cell_angstrom": [10.5, 10.5, 31.0], "elements": "O O Si O Si Si Si O O O O Si O O O O O O O Si O Si O Si O Si Si O O Si O Si O O O O O Si O O Si O Si Si O O Si O O O O Si Si O O O Si O Si O O O O O O O O Si O Si Si O Hf O O Hf O Hf O O Hf O Hf O O O O O Hf Hf O O Hf O O O O Hf O O Hf O O O O O O O Hf Hf O O O O Hf O Hf O Hf Hf O O Hf Hf Hf O O Hf O O Hf O Hf O O O O Hf O Hf O O O O O O Sm O Sm O O O O O O Sm Sm O O Sm Sm O O Sm O Sm O O Sm O Sm Sm O Sm", "tags": "011100011011011010010101011011011011110001000101111110110001100010011101221111111222212112211211212112111122122121222221122211212222211122112121111111111111111111111111111111", "positions_angstrom": [[1.367, 3.552, 9.06], [0.976, 5.388, 11.287], [7.024, 4.703, 9.59], [4.395, 6.107, 12.397], [2.68, 0.043, 7.265], [1.785, 3.06, 7.564], [7.221, 2.867, 5.949], [4.359, 8.712, 13.155], [8.989, 0.473, 10.323], [1.906, 1.447, 7.497], [7.098, 9.517, 11.593], [3.742, 7.605, 12.188], [5.672, 4.278, 8.652], [0.887, 0.886, 10.829], [8.552, 8.738, 13.638], [3.459, 10.0, 8.611], [2.256, 0.889, 13.137], [0.466, 3.497, 6.639], [2.461, 7.602, 8.591], [2.047, 5.696, 15.633], [6.526, 1.433, 5.548], [10.149, 8.64, 13.326], [8.234, 2.994, 7.301], [7.367, 10.558, 10.391], [9.153, 5.465, 6.571], [7.66, 9.964, 13.073], [5.012, 1.8, 11.45], [6.089, 9.77, 6.782], [6.281, 1.278, 10.532], [4.853, 10.116, 13.742], [8.081, 5.749, 8.89], [10.413, 10.134, 10.558], [1.582, 3.049, 11.638], [5.876, 3.805, 6.162], [2.748, 4.459, 16.441], [10.318, 9.149, 11.798], [6.102, 5.534, 10.67], [1.859, 4.207, 10.526], [10.291, 7.312, 7.884], [7.688, 7.738, 7.36], [4.943, 3.433, 7.473], [3.534, 1.548, 10.798], [8.811, 6.591, 7.692], [9.366, 3.856, 6.419], [3.839, 0.305, 6.118], [3.888, 8.254, 10.714], [5.399, 0.698, 6.514], [3.395, 4.716, 10.418], [0.634, 6.07, 16.284], [8.41, 0.86, 12.876], [2.171, 7.424, 12.446], [1.193, 6.176, 12.741], [9.332, 2.712, 15.119], [5.242, 8.067, 8.572], [7.912, 3.613, 10.356], [1.663, 5.278, 13.995], [3.756, 8.474, 9.143], [8.5, 3.417, 5.03], [6.584, 8.789, 7.949], [5.119, 3.395, 11.833], [10.321, 6.97, 13.209], [1.533, 9.385, 6.969], [3.312, 3.668, 7.262], [7.314, 9.8, 8.998], [4.171, 10.506, 15.13], [0.505, 9.265, 9.362], [5.182, 1.82, 7.704], [2.15, 1.489, 11.707], [8.024, 1.844, 15.516], [4.762, 4.916, 11.32], [1.046, 8.33, 8.148], [5.01, 0.922, 12.787], [9.189, 9.951, 24.195], [5.691, 0.886, 25.722], [0.775, 1.805, 19.831], [2.256, 0.551, 20.479], [9.122, 9.298, 21.886], [5.656, 5.703, 20.387], [0.72, 9.724, 20.073], [6.497, 9.134, 19.747], [11.033, 3.088, 21.577], [10.936, 5.818, 23.913], [2.184, 4.699, 24.199], [3.939, 0.563, 23.91], [3.937, 5.81, 23.904], [10.497, 6.956, 20.465], [10.939, 0.568, 23.902], [7.628, 3.952, 20.002], [2.202, 5.811, 20.344], [7.439, 7.286, 25.295], [2.187, 0.885, 25.723], [4.081, 6.964, 20.038], [5.636, 0.521, 20.061], [2.184, 3.327, 25.673], [3.761, 4.41, 20.067], [2.152, 4.486, 22.072], [5.684, 3.328, 25.677], [9.147, 5.444, 20.182], [3.936, 3.284, 23.717], [3.783, 9.684, 19.911], [7.607, 2.732, 21.608], [9.186, 6.138, 25.729], [2.258, 9.75, 22.095], [2.209, 1.923, 21.976], [2.227, 7.27, 21.735], [9.329, 1.651, 18.087], [10.937, 8.541, 23.716], [7.438, 8.54, 23.712], [7.199, 8.481, 21.504], [10.938, 7.288, 25.301], [5.688, 6.137, 25.718], [5.65, 7.206, 21.928], [10.939, 3.292, 23.715], [9.26, 4.404, 22.037], [3.939, 7.283, 25.292], [3.938, 8.536, 23.708], [10.939, 2.035, 25.297], [7.44, 0.567, 23.905], [7.439, 2.033, 25.3], [3.956, 3.087, 21.637], [9.451, 1.821, 21.656], [9.189, 0.885, 25.723], [2.188, 9.95, 24.194], [3.938, 2.033, 25.301], [11.026, 8.498, 21.622], [5.615, 9.779, 22.045], [9.187, 8.58, 25.668], [4.001, 8.364, 21.575], [5.687, 8.578, 25.666], [9.19, 3.327, 25.671], [5.687, 4.695, 24.198], [7.439, 5.814, 23.907], [9.188, 4.702, 24.2], [7.584, 1.043, 20.328], [11.055, 4.394, 19.898], [5.723, 5.196, 18.425], [2.19, 8.578, 25.667], [5.689, 9.949, 24.194], [5.618, 4.461, 22.001], [9.47, 0.556, 19.733], [2.19, 6.137, 25.724], [7.162, 9.901, 16.816], [7.433, 3.288, 23.72], [7.575, 6.74, 20.42], [8.99, 5.744, 18.261], [3.815, 1.77, 20.017], [9.179, 6.019, 15.224], [10.61, 1.765, 15.479], [6.013, 1.067, 16.107], [9.103, 7.94, 16.343], [2.047, 6.615, 18.559], [0.401, 9.424, 14.452], [3.111, 6.895, 15.606], [5.692, 1.956, 21.636], [9.31, 3.507, 13.698], [7.303, 7.888, 17.821], [5.034, 5.683, 16.109], [9.44, 3.902, 16.243], [7.219, 5.703, 16.056], [10.649, 7.685, 17.988], [0.621, 3.026, 17.697], [2.389, 1.773, 17.293], [5.561, 3.362, 16.398], [9.226, 10.286, 16.409], [9.155, 9.422, 18.61], [7.488, 3.899, 17.576], [5.274, 7.669, 17.066], [1.534, 9.307, 17.11], [4.04, 3.106, 18.046], [6.432, 9.953, 14.128], [9.307, 2.572, 11.723], [1.938, 0.359, 15.45], [5.681, 1.461, 18.298], [3.418, 8.275, 17.924]]}, "notes_on_the_results": {"known_limit": "Where our DFT code holds a lanthanide's 4f shell in the core, it uses pslibrary's PAW files with an added f projector. That projector was set by agreement with VASP, so a repeat in VASP isn't wholly independent. "}, "run_times": ["melt and quench of 2 cells with the learned potential PET-MAD, 64 runs (174 atoms): 2,109 to 6,602 s each on 4 vCPUs (AMD EPYC, Intel Xeon).", "r²SCAN relaxation in our DFT code, 126 runs (174 atoms): 210 to 1,578 s each on 16 vCPUs (AMD EPYC, Intel Xeon).", "HSE06 single point in our DFT code, 4 runs (174 atoms): 785 to 1,140 s each on 16 vCPUs (AMD EPYC, Intel Xeon)."]}